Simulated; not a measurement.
{"formula": "MnNbS4", "space_group": "P2/m", "property": "orbital make-up of the electronic states", "method": {"name": "r²SCAN+rVV10, with Löwdin's projections of the states", "program": "our DFT code", "known_error": "In our tests on 61 crystals, our DFT code and VASP agreed within 0.05 eV on a centre and 1 point on a share nine times in ten, but another choice of orbitals often changes a share by 10 to 60% of itself, and typically moves a centre by 0.1 eV, or by 0.3 for an early metal's d and 0.7 for a metal's p."}, "notes": ["Our DFT code projects the states on free atoms' orbitals, made orthogonal by Löwdin's method, and our own script averages over energy, so counts and shares are approximate.", "A shell's centre is the mean energy of the middle 80% of its filled states, over all its element's atoms, and its marks are the means around their 10% and 90% points. Its count includes its share of the bonds, so a formally empty shell has one too.", "Energies are from the Fermi level, and states are counted down to −12 eV, or −17 for Nb 4d and S 3p. A shell may have gaps between its marks, so its centre is a mean and needn't be a level. Weight in a distant band can pull a mark far out, and the centre too.", "Densities of states are of both spins, and are converged to about 5%, except beside narrow peaks and in dips. Those at the Fermi level are averaged over about 0.1 eV, so beside a steep edge they take in its tail.", "The rest of the states lies in shells that aren't named, such as most elements' outer s, or in no orbital, as between the atoms. Most metals' empty p shells aren't projected on, so their neighbours' counts and shares take in part of that weight.", "The remaining notes are on the crystal's structure and ground state.", "Without a U, r²SCAN+rVV10 can turn an insulating sulfide or selenide with moments into a metal, as r²SCAN did GaV₄S₈ in our tests, though most such metals had no gap in HSE06 either.", "r²SCAN+rVV10 can give a metal moments that are too large, or that the real one lacks, and can choose the wrong order."], "structure": {"cell": {"a": 5.923, "b": 3.436, "c": 6.152, "beta": 107.84}, "sites": [["Mn", "1a", 0, 0, 0], ["Nb", "1e", 0.5, 0.5, 0], ["S", "2m", 0.2433, 0, 0.756], ["S", "2n", 0.2391, 0.5, 0.2367]], "relaxed_in": "r²SCAN+rVV10", "starting_structure": "a calculated one from the Alexandria database"}, "values": {"filled_shells": {"Mn 3d": {"electrons_per_atom": 5.3, "centre_eV": -3.74, "lower_mark_eV": -5.2, "upper_mark_eV": -1.9}, "Nb 4d": {"electrons_per_atom": 3.8, "centre_eV": null, "lower_mark_eV": null, "upper_mark_eV": -1.0}, "S 3p": {"electrons_per_atom": 4.5, "centre_eV": -3.44, "lower_mark_eV": -5.4, "upper_mark_eV": -1.4}}, "states_at_the_fermi_level_per_eV_per_atom": 0.34, "mean_states_per_eV_per_atom_in_ranges_from_the_fermi_level": {"−1.5 to 0 eV": 0.31, "−0.3 to 0 eV": 0.33, "0 to 0.3 eV": 0.38, "0 to 1.5 eV": 0.62}, "shares_at_the_fermi_level_percent": {"S 3p": 39, "Nb 4d": 36, "Mn 3d": 19, "the rest": 5}, "states_at_the_fermi_level_per_eV_per_atom_of_its_element": {"Mn 3d": 0.4, "Nb 4d": 0.74, "S 3p": 0.2}}, "ground_state": {"method": "r²SCAN+rVV10", "program": "our DFT code", "energy_above_hull_meV_per_atom": 81, "magnetic_order": "ferromagnetic"}, "notes_on_the_results": {"notes": ["Part of Nb 4d lies far down, among the s bands, which pull its lower mark down to −10.4 eV, and can pull its centre too, which comes out at −4.21 eV, so neither is given as a value.", "Within 1.5 eV of the Fermi level the density of states, per eV and atom and averaged over about 0.1 eV, is highest (0.79) at +0.90 eV. Within 1.5 eV of the Fermi level it is lowest (0.15) at −0.60 eV."]}, "run_times": {"this_property": ["Our DFT code, r²SCAN+rVV10 single point with density of states (6 atoms, 420 k-points, 2,508-point k-mesh for the density of states, spin-polarised): 39 s on 16 vCPUs (AMD EPYC)."]}}